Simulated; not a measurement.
{"formula": "MgFe2F6", "space_group": "Pnnm", "property": "band gap", "method": {"name": "HSE06, without phonons or spin–orbit coupling", "program": "dft", "known_error": "In our tests on 44 magnetic insulators of 3d metals, HSE06 missed the measured gap, mostly an edge of absorption, by 0.7 eV on average, and was usually too wide."}, "notes": ["Excitations within a partly filled d shell can absorb light far below this gap.", "Coordinates of k are in the reciprocal axes of the conventional cell.", "The remaining notes are on the crystal's structure and ground state.", "r²SCAN+U can choose the wrong magnetic order, or give one to a crystal that really has none."], "structure": {"cell": {"a": 4.854, "b": 5.401, "c": 8.574}, "sites": [["Mg", "2a", 0, 0, 0], ["Fe", "4f", 0, 0.5, 0.1882], ["F", "4g", 0.1958, 0.32, 0], ["F", "8h", 0.2223, 0.8417, 0.168]], "relaxed_in": "r²SCAN+U (U = 2.5 eV on Fe)", "starting_structure": "a calculated one from the Alexandria database"}, "values": {"band_gap_eV": 3.84, "gap_type": "direct", "valence_top_at": "Γ", "conduction_bottom_at": "Γ", "least_direct_gap_eV": 3.84, "sizes_of_the_largest_moments_within_atomic_spheres_μB": {"Fe": 3.47}}, "ground_state": {"method": "r²SCAN+U", "program": "dft", "energy_above_hull_meV_per_atom": 55, "band_gap_eV": 3.11, "magnetic_order": "antiferromagnetic"}, "notes_on_the_results": {"notes": ["The valence bands are as high at the zone-boundary point k = (0.5, 0, 0.5), to within 0.01 eV."]}, "run_times": {"this_property": ["HSE06 single point with band energies (18 atoms, 24 k-points, bands at 4 k-points, spin-polarised): 36 s on 16 vCPUs (AMD EPYC)."]}}